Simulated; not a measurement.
{"formula": "Bi2Mo2O9", "space_group": "P2_1/c", "property": "a calculation that gave no result", "of": "the optical frequencies, with the atoms that move in each", "method": {"name": "lattice dynamics at Γ, starting from the crystal as relaxed in PBE0", "program": "our DFT code", "in_general": "The harmonic frequencies at the zone centre of the primitive cell are calculated in the ground state's own method and magnetic order, for a metal or an insulator. They leave out the longitudinal shift, anharmonicity and the rest of the zone, so they can't show that a crystal is stable. Against 15 or more crystals' measurements, r²SCAN's and HSE06's highest frequency was typically 2 or 3% off, more if soft. Our DFT code gives the force constants, or VASP the forces on displaced atoms, from which our own scripts take them. The scripts impose the crystal's symmetry and the acoustic sum rule, and find the modes."}, "notes": ["Its times may leave out other runs that it had begun."], "structure": {"cell": {"a": 11.951, "b": 10.87, "c": 16.962, "beta": 134.64}, "sites": [["Bi", "4e", 0.0029, 0.1248, 0.2422], ["Bi", "4e", 0.3412, 0.6171, 0.2524], ["Bi", "4e", 0.3431, 0.6249, 0.6067], ["Bi", "4e", 0.3633, 0.1194, 0.5999], ["Mo", "4e", 0.0049, 0.6264, 0.9218], ["Mo", "4e", 0.0119, 0.6274, 0.5922], ["Mo", "4e", 0.3265, 0.6225, 0.9176], ["Mo", "4e", 0.3375, 0.1318, 0.923], ["O", "4e", 0.0754, 0.2439, 0.6758], ["O", "4e", 0.0768, 0.5087, 0.8975], ["O", "4e", 0.0842, 0.0057, 0.9036], ["O", "4e", 0.0983, 0.7411, 0.6956], ["O", "4e", 0.1307, 0.2011, 0.0317], ["O", "4e", 0.1485, 0.0597, 0.5991], ["O", "4e", 0.1631, 0.5669, 0.6055], ["O", "4e", 0.1705, 0.6844, 0.0581], ["O", "4e", 0.2075, 0.5125, 0.8126], ["O", "4e", 0.2152, 0.2535, 0.8958], ["O", "4e", 0.2188, 0.7437, 0.9069], ["O", "4e", 0.2289, 0.0108, 0.8281], ["O", "4e", 0.4248, 0.548, 0.0431], ["O", "4e", 0.4404, 0.0736, 0.0586], ["O", "4e", 0.4539, 0.6847, 0.9073], ["O", "4e", 0.4594, 0.1818, 0.9087], ["O", "4e", 0.463, 0.736, 0.754], ["O", "4e", 0.4741, 0.0093, 0.7465]], "relaxed_in": "PBE0", "starting_structure": "a measured one from the Crystallography Open Database"}, "notes_on_the_results": {"notes": ["It was stopped before it finished."]}, "run_times": {"this_calculation": ["Our DFT code, PBE0 DFPT Γ-point phonons with their ground state, unfinished (104 atoms, 2 k-points): 15 h on 32 vCPUs (AMD EPYC)."]}}